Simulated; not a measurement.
{"formula": "Na2LiIBr6", "space_group": "P1", "property": "spin–orbit splittings at the band edges", "method": {"name": "r²SCAN with spin–orbit coupling", "program": "dft", "known_error": "In our tests on 11 semiconductors with no atom heavier than tellurium, r²SCAN's split-off energies were typically 5% under the measured ones (in Carrier and Wei, arXiv:cond-mat/0403409), while its gaps are usually too narrow, and its spin splittings have had only one test against measurement (Sakano et al., arXiv:1205.3005)."}, "notes": ["The bands, and so the gap, were made self-consistent with spin–orbit coupling, with no atom moved.", "Coordinates of k are in the reciprocal axes of the conventional cell.", "The remaining notes are on the crystal's structure and ground state.", "The gap of a halide in r²SCAN+rVV10 is typically 25 to 35% too narrow, by our tests."], "values": {"r²SCAN_gap_without_the_coupling_eV": 1.72, "r²SCAN_gap_with_the_coupling_eV": 1.62, "valence_top_at": "near k = (0.46, 0, 0.04)", "conduction_bottom_at": "near k = (0.12, 0.25, 0)", "valence_spin_splitting_meV": 17, "valence_spin_splitting_coefficient_α_eV_Å": 0.2, "conduction_spin_splitting_meV": 19}, "structure": {"cell": {"a": 6.892, "b": 7.475, "c": 7.525, "alpha": 63.88, "beta": 87.36, "gamma": 65.18}, "sites": [["Na", "1a", 0, 0, 0], ["Na", "1a", 0.5022, 0.9261, 0.5502], ["Li", "1a", 0.1757, 0.5695, 0.6047], ["I", "1a", 0.7027, 0.5561, 0.114], ["Br", "1a", 0.1454, 0.9476, 0.3733], ["Br", "1a", 0.2726, 0.1661, 0.7657], ["Br", "1a", 0.5019, 0.3724, 0.3929], ["Br", "1a", 0.5981, 0.4219, 0.8679], ["Br", "1a", 0.809, 0.73, 0.319], ["Br", "1a", 0.9158, 0.7557, 0.8158]], "relaxed_in": "r²SCAN+rVV10", "starting_structure": "a calculated one from the Alexandria database"}, "ground_state": {"method": "r²SCAN+rVV10", "program": "dft", "energy_above_hull_meV_per_atom": 80, "magnetic_order": "none"}, "notes_on_the_results": {"notes": ["Without the coupling, neither edge is a threefold level that lies clear of the other bands, so no split-off energy is given.", "Spins at the valence edge: the band's two branches lie 17 meV apart. The edge lies 0.053 Å⁻¹ from the zone-boundary point k = (0.5, 0, 0), where time reversal makes them meet, and 2.6 meV higher than the band there. Near that point they part by 2αk, with a linear coefficient α of 0.20 eV Å roughly along [1 1 −2], 0.09 roughly along [3 −2 2], and next to nothing at right angles to both. The spins mix Rashba's pattern with a radial one. Their component along any one axis makes up at most 81% of their squared length, with each direction of k weighted by its splitting squared. Rashba's pattern makes up 54% of the spins' squared length, with the same weights.", "Spins at the conduction edge: the band's two branches lie 19 meV apart, with their spins roughly along [1 −2 1]. The edge is a valley away from the k-points at which time reversal makes them meet, so it has no linear coefficient. Of such points the band comes nearest to the edge at Γ, 11 meV higher, near which its branches part by 2αk, with α of 0.11 eV Å roughly along [0 1 −3] and next to nothing across it."]}, "run_times": {"this_property": ["r²SCAN single point (10 atoms, 36 k-points): 5 s on 4 vCPUs (AMD EPYC).", "r²SCAN single point (10 atoms, 150 k-points): 10 s on 16 vCPUs (AMD EPYC).", "r²SCAN single point with band energies, 2 runs (10 atoms, 36 k-points): 5 s (bands at 54 k-points) and 6 s (bands at 124 k-points) on 16 vCPUs (AMD EPYC).", "r²SCAN+SOC single point with band energies (10 atoms, 36 k-points, with a search for the band edges over many further k-points): 56 s on 16 vCPUs (Intel Xeon).", "Together these used 21 vCPU-minutes."]}}